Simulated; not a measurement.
{"formula": "Sn", "space_group": "Im-3m", "property": "phonon spectrum", "method": {"name": "harmonic phonons by finite displacements in r²SCAN", "program": "Our DFT code for the forces and phonopy 4.13 for the interpolation, with our own scripts for the force constants and sums", "known_error": "In our tests of r²SCAN, 11 of 136 crystals with a measured structure had an imaginary mode, and in 7 crystals whose lowest mode was at 20i to 73i cm⁻¹, VASP's lay within 9 cm⁻¹ of it."}, "notes": ["The force constants are from frozen waves at 8 distinct wavevectors, on a superlattice that is at least 13 Å across. The softest waves were calculated again with more k-points.", "The electrons are smeared by 0.15 eV, which weakens any anomaly that comes from the Fermi surface.", "The zone's boundary is listed only where a wave doubles the cell.", "In a metal an imaginary mode can depend on the functional: in our test on a compound without moments, one of about 70i cm⁻¹ in r²SCAN was a real 75 in PBEsol.", "The k-points can move a metal's low modes far: in our tests a denser mesh raised one by half in one metal, and made a large imaginary one real in another.", "The dispersion's lines are in the reciprocal axes of the conventional cell, and run from Γ up to the wave that doubles the primitive cell. A point with * is interpolated, which is least sure for the lowest branches, and can make a real mode imaginary.", "A negative frequency is an imaginary one.", "The values leave out spin–orbit coupling.", "The remaining notes are on the crystal's structure and ground state.", "r²SCAN puts grey tin, the reference for Sn, about 0.1 eV per atom too far below white tin, the metal (against the real difference in Mehl et al., arXiv:2010.07168). So a metal's formation energy can be about 0.1 eV too high for each Sn atom, as our fit to measured intermetallics also finds, with a wide scatter. That changes its energy above the hull only where elemental Sn is a competing phase."], "caution": "Some of these results are doubtful; see the notes after them.", "values": {"has_imaginary_modes": true, "most_imaginary_frequency_cm-1": -28, "most_imaginary_at": "N", "highest_frequency_cm-1": 86, "frequencies_at_zone_boundary_cm-1": {"N": [-28, -13, 79], "H": [78, 78, 78]}, "dispersion_cm-1": {"(ζ, 0, 0)": {"ζ = 0": [0, 0, 0], "ζ = 1/4*": [37, 37, 51], "ζ = 1/2": [56, 56, 69], "ζ = 3/4*": [73, 73, 75], "ζ = 1": [78, 78, 78]}, "(ζ, ζ, 0)": {"ζ = 0": [0, 0, 0], "ζ = 1/8*": [7, 27, 48], "ζ = 1/4": [-5, 33, 76], "ζ = 3/8*": [-13, -3, 81], "ζ = 1/2": [-28, -13, 79]}, "(ζ, ζ, ζ)": {"ζ = 0": [0, 0, 0], "ζ = 1/4*": [44, 44, 68], "ζ = 1/2": [80, 80, 80], "ζ = 3/4*": [-28, 79, 79], "ζ = 1": [78, 78, 78]}}, "density_of_states": {"bin_width_cm-1": 5, "percent_of_modes": [1, 2, 2, 3, 3, 4, 4, 5, 5, 5, 5, 5, 5, 6, 8, 16, 12, 1], "percent_imaginary": 9.9}, "mean_frequency_cm-1": null, "zero_point_energy_meV_per_atom": null, "vibrational_entropy_J_per_K_mol_atoms": null, "isochoric_heat_capacity_J_per_K_mol_atoms": null}, "structure": {"cell": {"a": 3.772}, "sites": [["Sn", "2a", 0, 0, 0]], "relaxed_in": "r²SCAN", "starting_structure": "a calculated one from the Materials Project"}, "ground_state": {"method": "r²SCAN", "program": "our DFT code", "energy_above_hull_meV_per_atom": 246, "magnetic_order": "none"}, "notes_on_the_results": {"notes": ["There are imaginary modes at 3 of the 8 wavevectors that were calculated. The lowest calculated mode is 28i cm⁻¹ at N. It moves the atoms mostly across the wavevector. So the crystal, as calculated, would distort at 0 K, unless zero-point motion prevents it. Heat can make such a structure stable, which harmonic phonons can't show.", "The sums over the modes don't count as values, since they need every mode to be real. With every imaginary mode, which is 9.9% of all, taken as a real one of the same size, the sums over the zone give a mean frequency of 53 cm⁻¹, a zero-point energy of 9.8 meV per atom, and at 298 K an entropy of 63.5 and a heat capacity of 24.8 J/(K·mol of atoms).", "The remaining notes are on the crystal's structure and ground state.", "Another structure of this formula, a measured one (COD 9008568) in space group Fd-3m, lies 246 meV per atom below the crystal."]}, "run_times": {"this_property": ["Our DFT code, r²SCAN single point, 4 runs (1 atom): from 6 s (24×24×24 k-mesh) to 11 s (32,000 k-points) on 4 vCPUs (AMD EPYC), summing to 34 s.", "Our DFT code, r²SCAN single point, 12 runs: from 11 s (2 atoms, 6,912 k-points) to 86 s (4 atoms, 8,000 k-points) on 16 vCPUs (AMD EPYC), summing to 7.3 min.", "phonopy, phonon spectrum and thermal properties from given force constants (1 atom): 1 s on 4 vCPUs (AMD EPYC).", "phonopy, phonon density of states from given force constants (1 atom): 2 s on 4 vCPUs (AMD EPYC).", "phonopy, phonon dispersion from given force constants (1 atom): 1 s on 4 vCPUs (AMD EPYC).", "Together these used 2.0 vCPU-hours."]}}